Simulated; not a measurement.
{"formula": "FeIr4Al5", "space_group": "P4/mmm", "property": "Bader charges", "method": {"name": "r²SCAN, with Bader's analysis of the density", "program": "our DFT code", "known_error": "In our tests on over 100 crystals, our DFT code's and VASP's mean charges of an element differed by 0.01 e in the median, and by about 0.3 e at most, in perchlorates, where our DFT code's match a calculation with all the electrons."}, "notes": ["Sites are numbered by element in the order of the structure's list, and are given only where an element's atoms differ by 0.05 e or more.", "A Bader charge is not an oxidation state: in a salt it's usually smaller, and in an alloy it also counts how the atoms share the space.", "Our own script averages the atoms' charges, and gives any maximum of the density on a bond between two like atoms of a non-metal or metalloid to those atoms.", "Electrons between the atoms, as in an electride, count as an atom's unless the density has a maximum there.", "The values leave out spin–orbit coupling.", "The remaining notes are on the crystal's structure and ground state.", "r²SCAN puts the magnetic metals Cr, Fe and Co too low in energy beside many of their compounds, so one that has been made can seem unstable, most of all where that element is among its competing phases."], "values": {"mean_charges_e": {"Fe": -1.85, "Ir": -2.3, "Al": 2.21}, "charges_of_unlike_sites_e": {"Ir1": -2.34, "Ir2": -2.26, "Al1": 2.3, "Al2": 2.09, "Al3": 2.3}, "mean_basin_volumes_Å3": {"Fe": 17.7, "Ir": 22.6, "Al": 4.4}}, "structure": {"cell": {"a": 2.96, "c": 14.834}, "sites": [["Fe", "1a", 0, 0, 0], ["Ir", "2g", 0, 0, 0.195], ["Ir", "2g", 0, 0, 0.3985], ["Al", "1d", 0.5, 0.5, 0.5], ["Al", "2h", 0.5, 0.5, 0.0886], ["Al", "2h", 0.5, 0.5, 0.2944]], "relaxed_in": "r²SCAN", "starting_structure": "a calculated one from the Alexandria database"}, "ground_state": {"method": "r²SCAN", "program": "our DFT code", "energy_above_hull_meV_per_atom": 21, "magnetic_order": "none"}, "run_times": {"this_property": ["Our DFT code, r²SCAN single point with Bader charges (10 atoms, 676 k-points): 26 s on 4 vCPUs (AMD EPYC)."]}}